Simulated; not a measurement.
{"material": "amorphous SiO₂/largely crystalline HfO₂ with an oxide layer of 75% B and 25% Pm", "family": "dipole layers between amorphous silica and largely crystalline hafnia", "design": {"dopant": "B", "codopant": "Pm", "share": 25}, "added_cations_1e14_per_cm2": {"B": 5.44, "Pm": 1.81}, "method": "Learned potentials made this structure. NEP89 quenched the two films, and PET-MAD relaxed them, and then, with every mass set to 25 u, melted the middle of the stack at 5000 K, held it at 3200 K for 4.5 ps, cooled it to 1400 K in 9 ps and then to 100 K, and relaxed it. r²SCAN in our DFT code at 500 eV (PAW, Γ point, dipole correction) then relaxed it for up to 12 steps, towards 0.12 eV/Å. Atoms tagged 0 stayed where the potentials put them, and those tagged 2 moved as one body. The undoped stacks' and crystalline oxides' values were calculated beforehand in our DFT code, with the same PAW files. A threshold shift is the vacuum step of a blank, which is the same stack with a layer of HfO₂, less this stack's. The learned potential is poor for open 4f shells, so it melted La in place of Pm, and only the DFT relaxation tells the two apart. There Pm is trivalent, with its 4f electrons held in the core, so their levels are left out of the gap.", "check_against_measurements": "This method missed its check: for six elements, differences between mean shifts were 0.32 V off, where 0.25 was allowed and predicting no change gives 0.44. That supports a large change's direction, and not its size. The other quantities are unchecked. No measured shift was compared for B. No measured shift was compared for Pm.", "limits": "There is no silicon channel, gate metal or fixed charge, and the layer was put at the interface by hand. The potentials have no explicit long-range electrostatics. PET-MAD's energies favour large dipoles more than r²SCAN's do, so it probably exaggerates differences between layers. The slab's free faces can set its gap. The melt's height is fixed by an assumed volume for each oxide, which the added thickness mostly repeats.", "note": "This is one small glass. Its step scatters from glass to glass by 0.6 to 1.2 V, depending on the layer, so only the mean of many is a prediction. A state's shares are as our DFT code divides it among the atoms, and another division would give other shares.", "caution": "Some of these results are doubtful; see the notes after them.", "zero_of_the_shifts": "The blank only adds HfO₂ to HfO₂, which should shift nothing, yet its vacuum step lies 0.26 ± 0.05 V from that of the stack with no layer, for an unknown cause. So the zero of these shifts is unsure by about that much, and those from the blank were mostly more negative than the measured ones.", "threshold_shift_of_all_cells_V": {"mean": -0.311, "standard_error": 0.077, "cells": 128, "mean_from_the_stack_with_no_layer": -0.047}, "r2SCAN": {"vacuum_step_hafnia_less_silica_eV": -2.02, "slab_gap_eV": 4.279, "highest_filled_state_shares": {"Si": 0.03, "O": 0.93, "Hf": 0.01, "Pm": 0.03, "B": 0.0}, "lowest_empty_state_shares": {"Si": 0.01, "O": 0.37, "Hf": 0.54, "Pm": 0.04, "B": 0.04}, "threshold_shift_V": -0.063, "largest_force_left_eV_per_angstrom": 0.091, "dopants": {"B": {"effective_coordination_number": 2.95, "oxygen_bond_angstrom": 1.369, "share_of_its_oxygens_on_Si": 0.22, "share_of_its_oxygens_on_Hf": 0.72}, "Pm": {"effective_coordination_number": 4.39, "oxygen_bond_angstrom": 2.337, "share_of_its_oxygens_on_Si": 0.45, "share_of_its_oxygens_on_Hf": 0.55}}, "Si_O_Si_bridges": 42, "oxygens_on_one_Si": 12, "O_O_bonds": 0}, "structure_from_the_learned_potentials": {"cell_angstrom": [10.5, 10.5, 29.0], "elements": "Si Si Si O O Si O Si O O O O O Si O Si O Si O O O Si O O Si O O O O O Si Si Si O Si Si O Si O O O O Si O Si O O O O O Si Si O O O Si Si O O O Si O O Si O O O O O O O O Hf O O O Hf O O O O O O O O O O O Hf Hf O O O O Hf O Hf Hf Hf Hf Hf O O O O Hf O Hf O Hf Hf O O O O Hf O O Hf O Hf Hf Hf O O Hf Hf O Hf Hf O O O O Hf O O O O O O O O O O O O O Pm O O B O B B O Pm B O O B O O B", "tags": "10000010011110101010001000001111110011000001101000111111111011110110100012221221221222211111122111212121121212221121112221122111221221211122122111111111111111111111", "positions_angstrom": [[2.837, 6.192, 11.448], [4.351, 6.326, 8.979], [2.448, 8.462, 8.13], [2.838, 4.144, 6.29], [7.627, 9.33, 5.432], [5.653, 1.527, 7.879], [5.04, 0.892, 9.196], [7.677, 0.293, 6.127], [6.146, 0.677, 6.56], [7.345, 2.577, 14.522], [7.191, 8.462, 11.402], [4.134, 6.617, 10.571], [4.887, 7.004, 14.773], [7.079, 5.138, 6.232], [6.625, 0.458, 11.539], [1.261, 4.443, 6.54], [0.964, 2.958, 10.431], [0.442, 7.311, 6.481], [4.609, 9.491, 10.821], [1.574, 8.473, 6.747], [0.241, 3.421, 5.739], [9.214, 2.897, 6.055], [9.214, 6.866, 12.411], [8.537, 1.519, 5.396], [8.112, 7.9, 6.062], [5.745, 7.101, 8.821], [7.882, 7.853, 7.683], [10.353, 6.924, 7.932], [0.119, 5.744, 10.138], [8.89, 0.644, 12.708], [0.173, 7.265, 9.489], [8.023, 1.29, 11.491], [8.443, 7.5, 11.131], [2.436, 4.927, 10.501], [7.291, 6.694, 8.672], [4.309, 4.074, 6.968], [3.168, 5.813, 12.977], [5.97, 9.491, 11.706], [3.362, 9.729, 8.478], [4.557, 2.524, 7.281], [8.149, 4.062, 5.671], [8.451, 0.153, 7.544], [8.473, 1.536, 8.413], [9.615, 8.211, 10.282], [3.866, 0.004, 9.801], [7.405, 5.312, 7.824], [1.454, 8.251, 9.382], [3.285, 7.091, 8.044], [7.002, 2.208, 8.483], [9.685, 7.836, 5.628], [5.831, 8.277, 14.5], [7.077, 3.541, 13.247], [9.432, 2.397, 18.078], [1.714, 7.329, 11.72], [7.634, 2.825, 11.902], [10.322, 0.667, 13.501], [1.848, 1.934, 11.379], [8.769, 1.251, 10.02], [2.965, 9.713, 17.734], [4.376, 4.826, 8.403], [9.24, 5.743, 13.6], [7.889, 6.363, 10.124], [0.808, 1.189, 12.337], [1.076, 4.46, 9.778], [0.984, 4.418, 8.159], [2.674, 0.888, 10.444], [7.385, 7.811, 14.454], [9.368, 2.627, 7.653], [5.41, 9.038, 13.146], [7.318, 6.586, 5.498], [1.026, 5.926, 5.902], [5.529, 4.662, 6.043], [1.598, 9.886, 19.348], [3.933, 6.446, 21.782], [6.42, 1.2, 23.541], [3.933, 9.945, 21.783], [9.214, 4.618, 18.183], [6.462, 6.446, 21.584], [1.215, 6.442, 21.605], [5.373, 4.726, 19.941], [6.419, 4.697, 23.538], [3.621, 1.192, 23.602], [7.113, 3.374, 17.289], [8.86, 8.194, 23.604], [1.175, 4.692, 23.561], [6.42, 8.202, 23.534], [9.189, 2.939, 21.79], [8.73, 8.489, 16.331], [6.687, 10.108, 19.593], [4.209, 8.175, 18.275], [5.689, 9.848, 17.835], [2.57, 4.651, 19.584], [2.765, 8.132, 19.758], [6.462, 9.953, 21.58], [2.472, 6.443, 23.184], [5.552, 4.055, 13.161], [9.499, 8.173, 18.168], [4.393, 5.071, 14.359], [10.307, 1.191, 22.084], [0.839, 3.857, 15.343], [7.713, 9.944, 23.169], [0.198, 9.773, 18.006], [1.216, 9.944, 21.604], [0.438, 6.32, 17.744], [7.332, 0.526, 16.54], [2.471, 2.942, 23.184], [5.264, 4.253, 15.958], [10.304, 4.691, 22.087], [5.421, 8.296, 19.949], [7.713, 6.444, 23.171], [2.472, 9.943, 23.185], [9.189, 9.942, 21.787], [10.201, 1.81, 14.781], [2.367, 1.296, 19.198], [6.464, 2.942, 21.581], [1.462, 3.072, 19.352], [0.009, 4.632, 19.766], [7.93, 1.28, 19.498], [7.712, 2.94, 23.17], [3.62, 8.193, 23.601], [5.051, 4.696, 22.065], [1.646, 6.415, 19.572], [6.667, 6.324, 19.419], [1.217, 2.937, 21.602], [3.935, 2.944, 21.785], [8.451, 2.164, 16.05], [6.29, 2.989, 19.447], [1.633, 5.786, 15.702], [5.05, 8.197, 22.063], [5.052, 1.195, 22.064], [7.994, 8.652, 19.32], [1.176, 8.194, 23.561], [8.859, 4.69, 23.602], [2.813, 3.574, 14.604], [10.305, 8.193, 22.086], [8.334, 6.385, 18.154], [5.381, 1.203, 19.985], [0.173, 7.998, 19.919], [1.176, 1.195, 23.561], [8.862, 1.19, 23.603], [5.521, 6.726, 17.913], [9.19, 6.443, 21.792], [3.619, 4.695, 23.599], [2.94, 1.231, 14.533], [10.335, 1.314, 19.944], [7.796, 4.41, 19.567], [4.967, 2.755, 17.792], [0.105, 4.89, 13.671], [1.215, 7.677, 13.779], [9.507, 4.045, 16.188], [0.263, 9.698, 13.976], [8.488, 7.746, 15.259], [2.7, 6.785, 17.611], [5.752, 3.506, 16.927], [1.623, 6.3, 16.95], [7.901, 4.912, 13.532], [3.238, 1.345, 16.875], [2.919, 2.361, 13.829], [9.446, 6.788, 14.88], [1.506, 3.173, 17.228], [6.331, 10.116, 16.62], [5.694, 9.463, 15.606], [2.892, 2.576, 12.459], [9.236, 1.612, 19.186]]}, "structure_after_r2SCAN": {"cell_angstrom": [10.5, 10.5, 29.0], "elements": "Si Si Si O O Si O Si O O O O O Si O Si O Si O O O Si O O Si O O O O O Si Si Si O Si Si O Si O O O O Si O Si O O O O O Si Si O O O Si Si O O O Si O O Si O O O O O O O O Hf O O O Hf O O O O O O O O O O O Hf Hf O O O O Hf O Hf Hf Hf Hf Hf O O O O Hf O Hf O Hf Hf O O O O Hf O O Hf O Hf Hf Hf O O Hf Hf O Hf Hf O O O O Hf O O O O O O O O O O O O O Pm O O B O B B O Pm B O O B O O B", "tags": "10000010011110101010001000001111110011000001101000111111111011110110100012221221221222211111122111212121121212221121112221122111221221211122122111111111111111111111", "positions_angstrom": [[2.797, 6.243, 11.436], [4.351, 6.326, 8.979], [2.448, 8.462, 8.13], [2.838, 4.144, 6.29], [7.627, 9.33, 5.432], [5.653, 1.527, 7.879], [5.04, 0.906, 9.204], [7.677, 0.293, 6.127], [6.146, 0.677, 6.56], [7.276, 2.587, 14.488], [7.205, 8.472, 11.358], [4.098, 6.641, 10.561], [4.806, 7.106, 14.949], [7.079, 5.138, 6.232], [6.592, 0.428, 11.585], [1.261, 4.443, 6.54], [0.966, 2.951, 10.415], [0.442, 7.311, 6.481], [4.599, 9.478, 10.787], [1.574, 8.473, 6.747], [0.241, 3.421, 5.739], [9.214, 2.897, 6.055], [9.214, 6.872, 12.389], [8.537, 1.519, 5.396], [8.112, 7.9, 6.062], [5.745, 7.101, 8.821], [7.882, 7.853, 7.683], [10.353, 6.924, 7.932], [0.092, 5.731, 10.124], [8.884, 0.669, 12.69], [0.182, 7.259, 9.487], [7.972, 1.285, 11.487], [8.444, 7.502, 11.098], [2.406, 4.934, 10.549], [7.291, 6.694, 8.672], [4.309, 4.074, 6.968], [3.156, 6.002, 12.993], [5.95, 9.449, 11.674], [3.362, 9.729, 8.478], [4.557, 2.524, 7.281], [8.149, 4.062, 5.671], [8.451, 0.153, 7.544], [8.473, 1.536, 8.413], [9.609, 8.213, 10.254], [3.865, 0.006, 9.786], [7.405, 5.312, 7.824], [1.451, 8.258, 9.373], [3.285, 7.091, 8.044], [7.002, 2.208, 8.483], [9.685, 7.836, 5.628], [5.808, 8.279, 14.476], [6.985, 3.555, 13.213], [9.491, 2.443, 18.034], [1.613, 7.323, 11.648], [7.522, 2.811, 11.878], [10.325, 0.64, 13.456], [1.857, 1.922, 11.343], [8.736, 1.247, 10.029], [3.189, 9.669, 17.67], [4.376, 4.826, 8.403], [9.208, 5.706, 13.533], [7.886, 6.347, 10.122], [0.831, 1.199, 12.336], [1.068, 4.461, 9.778], [0.984, 4.418, 8.159], [2.651, 0.863, 10.411], [7.318, 7.675, 14.423], [9.368, 2.627, 7.653], [5.362, 8.877, 13.059], [7.318, 6.586, 5.498], [1.026, 5.926, 5.902], [5.529, 4.662, 6.043], [1.763, 9.729, 19.222], [3.998, 6.33, 21.661], [6.485, 1.083, 23.42], [3.998, 9.829, 21.663], [9.23, 4.664, 18.112], [6.527, 6.33, 21.464], [1.28, 6.326, 21.485], [5.354, 4.562, 19.834], [6.484, 4.581, 23.418], [3.686, 1.076, 23.481], [7.095, 3.384, 17.169], [8.925, 8.077, 23.484], [1.24, 4.576, 23.441], [6.485, 8.086, 23.414], [9.254, 2.823, 21.669], [8.67, 8.434, 16.265], [6.727, 10.038, 19.455], [4.315, 8.025, 18.108], [5.898, 9.57, 17.651], [2.543, 4.504, 19.4], [2.927, 7.981, 19.646], [6.527, 9.837, 21.46], [2.537, 6.327, 23.064], [5.481, 4.149, 13.17], [9.606, 8.204, 18.044], [4.324, 5.164, 14.379], [10.372, 1.074, 21.964], [0.832, 3.785, 15.216], [7.778, 9.828, 23.048], [0.489, 9.614, 17.773], [1.282, 9.828, 21.483], [0.462, 6.216, 17.636], [7.444, 0.544, 16.548], [2.536, 2.825, 23.064], [5.187, 4.234, 15.913], [10.369, 4.574, 21.966], [5.608, 8.147, 19.787], [7.778, 6.327, 23.051], [2.536, 9.827, 23.065], [9.254, 9.825, 21.667], [10.209, 1.814, 14.723], [2.367, 1.204, 19.082], [6.529, 2.826, 21.461], [1.394, 2.933, 19.168], [0.019, 4.577, 19.68], [7.913, 1.328, 19.393], [7.777, 2.824, 23.05], [3.685, 8.077, 23.48], [5.116, 4.579, 21.945], [1.711, 6.297, 19.45], [6.623, 6.136, 19.339], [1.282, 2.821, 21.482], [4.0, 2.828, 21.665], [8.449, 2.199, 15.97], [6.311, 2.858, 19.305], [1.623, 5.77, 15.561], [5.115, 8.081, 21.942], [5.117, 1.079, 21.944], [8.378, 9.118, 19.163], [1.241, 8.078, 23.441], [8.924, 4.574, 23.482], [2.784, 3.674, 14.44], [10.37, 8.077, 21.966], [8.385, 6.466, 18.301], [5.401, 1.089, 19.849], [0.298, 7.928, 19.789], [1.241, 1.078, 23.441], [8.927, 1.073, 23.483], [5.524, 6.493, 17.8], [9.255, 6.326, 21.672], [3.684, 4.578, 23.479], [3.023, 1.347, 14.54], [10.323, 1.232, 19.823], [7.792, 4.322, 19.442], [5.01, 2.563, 17.606], [0.072, 4.856, 13.578], [1.073, 7.584, 13.694], [9.541, 4.059, 16.128], [0.255, 9.672, 13.942], [8.436, 7.67, 15.203], [2.705, 6.742, 17.469], [5.735, 3.434, 16.8], [1.625, 6.246, 16.822], [7.866, 4.895, 13.471], [3.244, 1.293, 16.817], [2.97, 2.425, 13.757], [9.419, 6.733, 14.832], [1.564, 3.037, 17.061], [6.488, 10.077, 16.497], [5.874, 9.642, 15.364], [2.948, 2.544, 12.384], [9.226, 1.611, 19.105]]}, "notes_on_the_results": {"known_limit": "Where our DFT code holds a lanthanide's 4f shell in the core, it uses pslibrary's PAW files with an added f projector. That projector was set by agreement with VASP, so a repeat in VASP isn't wholly independent. "}, "run_times": ["melt and quench of 2 cells with the learned potential PET-MAD, 64 runs (164 atoms): 3,337 to 7,454 s each on 4 vCPUs (AMD EPYC).", "r²SCAN relaxation in our DFT code, 128 runs (164 atoms): 127 to 736 s each on 16 vCPUs (AMD EPYC, Intel Xeon).", "HSE06 single point in our DFT code, 4 runs (164 atoms): 388 to 731 s each on 16 vCPUs (AMD EPYC, Intel Xeon)."]}